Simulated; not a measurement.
{"formula": "C10H7Br3N2O", "space_group": "P-1", "property": "spin–orbit splittings at the band edges", "method": {"name": "r²SCAN with spin–orbit coupling", "program": "dft", "known_error": "In our tests on 11 semiconductors with no atom heavier than tellurium, r²SCAN's split-off energies were typically 5% under the measured ones (in Carrier and Wei, arXiv:cond-mat/0403409), while its gaps are usually too narrow, and its spin splittings have had only one test against measurement (Sakano et al., arXiv:1205.3005)."}, "notes": ["The bands, and so the gap, were made self-consistent with spin–orbit coupling, with no atom moved.", "The crystal has an inversion, which with time reversal keeps every level twofold, so no band's spins are split.", "Coordinates of k are in the reciprocal axes of the conventional cell.", "The remaining notes are on the crystal's structure and ground state.", "In a crystal of molecules, the gap in r²SCAN+rVV10 was typically 35 to 45% narrower than by G₀W₀ in our tests."], "values": {"r²SCAN_gap_without_the_coupling_eV": 2.46, "r²SCAN_gap_with_the_coupling_eV": 2.46, "valence_top_at": "near k = (−0.37, 0.13, 0.13)", "conduction_bottom_at": "near k = (0.42, 0, 0.25)", "valence_spin_splitting_meV": 0, "valence_spin_splitting_coefficient_α_eV_Å": 0, "conduction_spin_splitting_meV": 0, "conduction_spin_splitting_coefficient_α_eV_Å": 0}, "structure": {"cell": {"a": 7.353, "b": 7.694, "c": 10.259, "alpha": 100.14, "beta": 92.89, "gamma": 95.28}, "sites": [["C", "2i", 0.0332, 0.1695, 0.3677], ["C", "2i", 0.0704, 0.5166, 0.2623], ["C", "2i", 0.1054, 0.1838, 0.2365], ["C", "2i", 0.1217, 0.3478, 0.1908], ["C", "2i", 0.2175, 0.0396, 0.0489], ["C", "2i", 0.2403, 0.197, 0.9958], ["C", "2i", 0.2683, 0.8818, 0.9741], ["C", "2i", 0.3148, 0.2002, 0.8734], ["C", "2i", 0.3379, 0.8873, 0.8532], ["C", "2i", 0.3635, 0.0449, 0.8018], ["H", "2i", 0.0098, 0.9685, 0.6295], ["H", "2i", 0.0201, 0.4994, 0.6598], ["H", "2i", 0.015, 0.5957, 0.1949], ["H", "2i", 0.074, 0.7465, 0.6025], ["H", "2i", 0.2519, 0.7615, 0.0151], ["H", "2i", 0.3352, 0.3249, 0.8385], ["H", "2i", 0.4235, 0.0434, 0.7075], ["O", "2i", 0.2096, 0.4952, 0.0254], ["N", "2i", 0.15, 0.034, 0.1686], ["N", "2i", 0.1895, 0.3523, 0.0702], ["Br", "2i", 0.2324, 0.2416, 0.5095], ["Br", "2i", 0.2882, 0.671, 0.3564], ["Br", "2i", 0.4051, 0.6764, 0.7499]], "relaxed_in": "r²SCAN+rVV10", "starting_structure": "a measured one from the Crystallography Open Database"}, "ground_state": {"method": "r²SCAN+rVV10", "program": "dft", "energy_above_hull_meV_per_atom": 366, "magnetic_order": "none"}, "notes_on_the_results": {"notes": ["Without the coupling, neither edge is a threefold level that lies clear of the other bands, so no split-off energy is given."]}, "run_times": {"this_property": ["r²SCAN single point, 2 runs (46 atoms): 6 s (18 k-points) and 22 s (72 k-points) on 16 vCPUs (Intel Xeon).", "r²SCAN single point with band energies, 2 runs (46 atoms, 18 k-points): 16 s (bands at 23 k-points) and 24 s (bands at 82 k-points) on 16 vCPUs (Intel Xeon).", "r²SCAN+SOC single point with band energies (46 atoms, 18 k-points, with a search for the band edges over many further k-points): 46 s on 16 vCPUs (Intel Xeon).", "Together these used 30 vCPU-minutes."]}}